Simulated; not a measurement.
{"material": "amorphous Si₅₄K₃₀B₁₆ oxide", "nominal_atomic_percent": {"B": 6.48, "K": 12.15, "O": 59.51, "Si": 21.86}, "how_its_cells_were_made": "The learned potential PET-MAD-S 1.6 cooled 6 melts of about 100 atoms (starting temperature 4000 to 4500 K) at 110 to 120 K/ps, with its pressure corrected to DFT's, to 45% of their starting temperature, and then to 300 K in a few ps. VASP, in r²SCAN+rVV10 without spin, then relaxed each glass's atoms and volume at 0 K. Springs kept the hot anions from pairing. So fast a quench leaves more disorder than a real glass has, and the composition may really crystallise or unmix.", "cell": "Number 3 of 6. One cell's values scatter about the glass's.", "atoms_in_the_cell": {"B": 6, "K": 12, "O": 59, "Si": 22}, "structure": {"method": "A learned potential's quench, last relaxed in r²SCAN+rVV10 by our DFT code.", "cubic_cell_side_angstrom": 11.378, "positions_angstrom": {"B": [[6.4, 1.2, 8.97], [9.22, 8.49, 10.75], [4.87, 0.73, 10.95], [3.17, 0.75, 5.64], [8.75, 5.24, 5.51], [7.12, 6.43, 0.71]], "K": [[4.03, 5.44, 0.14], [4.77, 10.39, 2.77], [2.77, 7.78, 9.7], [9.21, 8.21, 3.54], [7.22, 6.48, 8.64], [5.04, 2.81, 4.09], [1.64, 3.28, 3.79], [6.22, 6.03, 3.44], [4.55, 3.73, 7.99], [7.39, 3.06, 0.39], [0.48, 9.2, 0.39], [9.27, 2.98, 7.97]], "O": [[9.97, 4.68, 0.32], [10.57, 0.08, 8.39], [8.88, 3.9, 5.1], [6.84, 2.32, 8.45], [9.53, 2.25, 3.08], [7.48, 1.75, 4.58], [3.9, 0.08, 10.26], [9.3, 5.4, 6.87], [3.93, 0.51, 4.63], [1.11, 4.73, 1.05], [10.1, 9.18, 9.78], [6.78, 5.54, 11.2], [2.16, 1.64, 8.66], [6.4, 7.61, 1.02], [8.64, 11.31, 10.25], [5.99, 1.18, 10.34], [8.54, 10.08, 7.86], [1.47, 8.9, 7.25], [2.62, 5.23, 9.27], [4.82, 5.03, 5.45], [2.54, 6.39, 5.75], [11.26, 2.45, 0.62], [0.79, 8.17, 4.78], [9.05, 11.14, 3.82], [4.68, 7.88, 5.41], [6.64, 10.14, 0.36], [1.09, 0.26, 11.07], [2.01, 10.61, 9.06], [7.25, 3.75, 2.88], [9.18, 9.39, 0.63], [2.03, 1.35, 1.92], [0.07, 5.75, 5.48], [10.49, 7.83, 6.75], [10.89, 6.61, 1.91], [1.59, 6.01, 3.32], [0.2, 5.92, 8.19], [11.0, 0.29, 1.97], [9.85, 7.22, 10.99], [6.26, 11.36, 8.26], [8.28, 6.34, 1.55], [2.86, 2.09, 6.1], [7.19, 10.77, 5.74], [11.04, 10.32, 5.96], [6.41, 8.84, 7.25], [7.85, 8.37, 10.28], [3.95, 9.44, 7.62], [4.58, 6.8, 7.52], [9.32, 0.88, 6.21], [2.46, 11.19, 6.43], [3.71, 3.4, 1.88], [0.35, 1.52, 6.59], [1.32, 3.75, 7.43], [8.27, 6.26, 4.88], [0.32, 3.96, 9.88], [5.19, 8.35, 10.12], [2.02, 7.24, 0.96], [8.4, 0.49, 1.4], [4.63, 1.06, 0.92], [2.71, 2.15, 10.96]], "Si": [[10.7, 6.2, 6.87], [9.71, 6.2, 0.84], [9.53, 0.72, 2.55], [0.26, 8.83, 6.2], [9.47, 10.49, 9.11], [4.91, 8.33, 7.0], [0.7, 1.11, 1.01], [1.68, 2.19, 7.24], [8.23, 0.44, 5.09], [6.4, 8.61, 11.05], [1.28, 6.6, 4.79], [1.12, 6.23, 1.75], [1.23, 4.75, 8.74], [4.15, 6.35, 5.94], [2.49, 10.12, 7.62], [0.04, 3.96, 0.09], [7.05, 10.33, 7.33], [8.19, 10.66, 0.32], [3.32, 2.1, 1.1], [8.25, 3.05, 3.84], [2.36, 0.67, 9.99], [10.71, 0.3, 6.79]]}}, "density": {"method": "The volume that VASP's r²SCAN+rVV10 gave after the learned potential's quench.", "known_error": "It was 4% from the measured density (root mean square) in 45 oxide glasses and dense films.", "g_per_cm3": 2.36}, "thermal_conductivity": {"method": "Calculated by the harmonic theory of Allen and Feldman, in r²SCAN+rVV10 without spin, by our plane-wave PAW DFT code. That relaxed the cell's atoms again at its volume, to 0.003 eV/Å, and found its force constants by perturbation theory, at 500 eV and Γ. They were interpolated to 4×4×4 wavevectors, with the long-ranged forces of the Born charges. A mode's diffusivity sums its couplings to the others by the heat flux, and we gave that sum's delta function a Gaussian's standard deviation of 1.4 meV, which is four spacings of the lower half of the modes. The modes have Bose–Einstein statistics, and the structure is frozen at every temperature. Anharmonicity, the long free paths of sound waves, any electrons' heat and a film's interfaces are left out.", "known_error": "It usually reads low, and it failed its check on films. For about 55 bulk oxide glasses at room temperature, it gave a median 0.8 of the measured value, and 0.65 to 1.1 for eight in ten. About a quarter of those were measured as diffusivities, which we multiplied by our own heat capacities. For 19 oxide and nitride films the median was 0.8 too, but that range was 0.5 to 1.6, and it predicted the changes between one laboratory's films no better than assuming none. In–Zn and In–Ga–Zn oxides read 0.45 to 0.75, and no oxide of Hf or Zr could be checked. Other temperatures are nearly unchecked, and the cold values can be much lower still, as Si₃N₄'s was at 100 K.", "at_300_k_w_per_m_k": 0.594, "along_x_y_and_z_at_300_k_w_per_m_k": [0.525, 0.624, 0.634], "by_temperature_w_per_m_k": {"100 K": 0.338, "150 K": 0.436, "200 K": 0.505, "250 K": 0.555, "300 K": 0.594, "400 K": 0.65, "500 K": 0.685, "600 K": 0.709}}, "dielectric_response": {"method": "Perturbation theory in r²SCAN+rVV10 by our DFT code, on a shifted 2×2×2 mesh, with the ions' part from the harmonic modes at Γ. One soft mode can dominate that part in a cell.", "known_error": "These weren't themselves checked against measurements. In 356 oxide cells both constants were a median 2% above those of a method in VASP, whose static constant erred by about 25% against measured oxides. That one was 1.6 to 1.8 times too high for five of nine films with much La or Zr, and only 0.4 to 0.6 of the four highest measured constants, those of Nb₂O₅, SrTa₂O₆, LaLuO₃ and a bismuth borate.", "electronic_dielectric_constant": 2.25, "static_dielectric_constant": 5.91, "mean_born_charges_e": {"B": 2.05, "K": 1.18, "O": -1.59, "Si": 3.06}}, "run_times": ["r²SCAN+rVV10 relaxation, perturbation theory with a field and Allen–Feldman sums in our DFT code (99 atoms): 381 s on 16 vCPUs (AMD EPYC)."]}